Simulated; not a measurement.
{"step": "CHCCHCHO* + O* → CHCCHCO* + OH*", "face": "Rh(100)", "about": "Part of a network of reactions for the thermal atomic layer deposition of Rh on itself. The slab was cut from the crystal at rev-vdW-DF2's lattice (a = 3.811 Å), and is 7.6 Å thick, with its lowest 60% of atoms held. In rev-vdW-DF2 its surface energy is 14% above that of the lowest face that was tried, (111). In rev-vdW-DF2's tests of this slab with Cl, CO and an adatom, a finer k-mesh than the energies' moved an energy of adsorption by up to 0.01 eV (0.6%), a wider cell (where the site was the same) by 0.007 eV (0.4%), and more held layers by 0.02 eV (1.1%), where the percentages are of those energies' mean size.", "method": "Plane-wave PAW DFT in our DFT code. rev-vdW-DF2 made the structures and vibrations, from starts that learned potentials proposed, and r²SCAN+rVV10, optB88-vdW and RPBE are single points on those structures. optB88-vdW is close kin to rev-vdW-DF2, so their agreement shows little, and RPBE has no dispersion, so it binds large fragments too weakly. A star marks what is adsorbed. Each fragment is alone in its cell on a clean face, where a film that grows is crowded and rough. Energies are electronic, with no zero-point energy unless they say so. The slab is Rh80, with its lowest 48 atoms held, in a cell of 1.16 nm² by 25 Å, with a dipole correction. Its k-mesh is 2×2 shifted for structures and 3×3 for energies, which are extrapolated from a Gaussian smearing of 0.2 eV. Each energy had a search for lower electronic states. rev-vdW-DF2's also tested for a magnet, and the other methods have spin only where it found one. Wavenumbers are with the slab held still, so by the reduced mass the stretch of a bond to one of its atoms is too low, by up to about half where that atom is much the lighter. Reactants and products are each at their lowest found, and apart, from runs that aren't among those timed here. Atoms count as bonded within 1.22 times the sum of their covalent radii plus 0.1 Å, and hollows of different stacking aren't told apart.", "search": "The learned potential PET-MAD began 18 scans and 40 guesses with the bonds half made, and refined the lowest, which it also tried at 24 other places. Another learned potential climbed from 32 copies of the lowest tops. DFT tried 4 of the lowest paths, and a lower one may exist. Moves between sites and conformers are taken to be faster than the step. One calculator jumped between all these structures, which is the likely cause of any warning on its trajectory's energy.", "known_errors": ["Against 15 barriers of small molecules on Ru, Rh, Ir and NiAl, derived from measurements (three are those of functionals that match molecular beams, one of them RPBE), the mean absolute error was 0.41 eV (46% of the mean size) in rev-vdW-DF2, 0.50 (55%) in r²SCAN+rVV10, 0.35 (39%) in optB88-vdW and 0.16 (18%) in RPBE. On average rev-vdW-DF2 put the 7 from the gas 0.56 eV (77%) too low, the 5 splittings on the surface 0.29 eV (31%) too low and the 3 recombinations 0.28 eV (22%) too high. In rev-vdW-DF2, 29 differences between them of over 0.2 eV (0.87 on average) were 58% off, and 86% had the right sign. So rev-vdW-DF2 missed our pass mark (0.2 eV and 25%, with differences under 50% off and 85% right in sign). RPBE met it. Trends between faces are barely tested. No measured case had a halogen, a precursor or a large ligand, or was on Mo or a silicide.", "A random 162 steps were searched again on PET-MAD alone, about three times as hard and from another seed. In rev-vdW-DF2 its top was over 0.1 eV lower (about 14% of a typical barrier) in 24, and that much higher in 11. Only 10 of the lower ones were converged saddles that lead to the products, and those were at most 0.5 eV lower.", "As a test of the program alone, VASP made r²SCAN+rVV10 single points on the same structures for 1099 steps of smaller fragments without spin. Its barriers differed from our DFT code's by a mean 0.004 eV (0.6% of their mean size), and by at most 0.03."], "outcome": "The top is a saddle that was converged on DFT's forces, with a negative curvature along its mode. DFT relaxations from its two sides gave the structures before and after it. Those could stop at 0.05 eV/Å, so either may be a shelf and no true minimum.", "top_above_the_reactants_eV": {"rev-vdW-DF2": 1.43, "r²SCAN+rVV10": 1.56, "optB88-vdW": 1.45, "RPBE": 1.31, "range": "0.25 eV, 17% of their mean size (0.13 eV without RPBE)"}, "reaction_energy_eV": {"rev-vdW-DF2": 0.04, "r²SCAN+rVV10": 0.11, "optB88-vdW": 0.04, "RPBE": -0.27, "range": "0.38 eV, 330% of their mean size (0.07 eV without RPBE)", "signs": "differ, but only by RPBE's"}, "rates": {"about": "By transition-state theory, at kT/h over the highest in free energy of the top and the two sides, with no tunnelling, diffusion or count of equivalent paths. Where two fragments meet, a constant is per site, and is to be multiplied by both coverages. The adsorbate's atoms vibrate harmonically on a rigid slab, with imaginary modes and those under 50 cm⁻¹ raised to that, which understates the entropy of what is loosely bound.", "°C": [200, 300, 400], "forward": {"rev-vdW-DF2_zero_point_change_to_the_top_eV": -0.14, "rev-vdW-DF2_prefactor_over_the_top_at_300_°C_per_s": "9.1e+12", "log10_rate_constant_per_s": {"rev-vdW-DF2": [-0.9, 1.6, 3.3], "r²SCAN+rVV10": [-2.3, 0.4, 2.3], "optB88-vdW": [-1.0, 1.4, 3.2], "RPBE": [0.4, 2.6, 4.2], "range": [2.7, 2.2, 1.9], "range_without_RPBE": [1.4, 1.2, 1.0]}}, "backward": {"rev-vdW-DF2_zero_point_change_to_the_top_eV": -0.11, "rev-vdW-DF2_prefactor_over_the_top_at_300_°C_per_s": "1.0e+12", "log10_rate_constant_per_s": {"rev-vdW-DF2": [-1.6, 0.8, 2.4], "r²SCAN+rVV10": [-2.2, 0.2, 2.0], "optB88-vdW": [-1.8, 0.6, 2.3], "RPBE": [-3.6, -0.9, 1.0], "range": [2.0, 1.7, 1.4], "range_without_RPBE": [0.6, 0.6, 0.4]}}}, "in_rev-vdW-DF2": {"apart": {"CHCCHCHO*": "C to 2 Rh (×2); C to 1 Rh (×2); O to 2 Rh", "O*": "O to 4 Rh", "CHCCHCO*": "C to 2 Rh (×3); C to 1 Rh", "OH*": "O to 2 Rh"}, "along_the_path": {"before": {"eV_against_the_top_on_the_structures_mesh": -1.22, "parting_C6–H7_Å": 1.1, "forming_H7–O9_Å": 3.1, "bonded": "C to 2 Rh (×2); C to 1 Rh (×2); O to 2 Rh (×2)"}, "top": {"eV_against_the_top_on_the_structures_mesh": 0.0, "parting_C6–H7_Å": 1.47, "forming_H7–O9_Å": 1.18, "bonded": "C to 2 Rh (×3); C to 1 Rh; O to 1 Rh; O to 2 Rh"}, "after": {"eV_against_the_top_on_the_structures_mesh": -1.33, "parting_C6–H7_Å": 3.5, "forming_H7–O9_Å": 0.98, "bonded": "C to 2 Rh (×3); C to 1 Rh; O to 2 Rh"}}, "at_the_top": {"bonds_to_the_slab_Å": {"C1–Rh(s)": [2.01, 2.09], "C3–Rh(s)": [2.04, 2.13], "C4–Rh(s)": [2.14], "C6–Rh(s)": [2.34, 2.38], "O8–Rh(s)": [2.09], "O9–Rh(s)": [1.99, 2.02]}, "own_bonds_Å": {"C1–H2": 1.1, "C1–C3": 1.43, "C3–C4": 1.44, "C4–H5": 1.1, "C4–C6": 1.44, "C6–O8": 1.29, "H7–O9": 1.18}, "bader_charge_e": -1.26, "bader_charges_e": {"C1": -0.22, "H2": 0.07, "C3": -0.18, "C4": -0.06, "H5": 0.07, "C6": 0.49, "H7": 0.43, "O8": -1.0, "O9": -0.85}, "work_function_eV": {"clean": 5.37, "with_it": 5.16}, "d_band_centre_of_the_bonded_atoms_when_clean_eV": -1.7, "largest_move_of_a_slab_atom_Å": 0.12, "wavenumbers_cm-1": "1267i 111 156 255 299 308 341 347 405 412 443 468 489 583 686 704 821 939 1027 1041 1129 1205 1272 1303 1373 2975 3019", "structure_Å": "C1 0.00 0.00 1.52; H2 0.00 -0.57 2.46; C3 -0.08 1.43 1.49; C4 -1.10 2.16 2.20; H5 -1.82 1.60 2.80; C6 -1.40 3.55 1.96; H7 -2.86 3.68 1.90; O8 -0.57 4.53 1.86; O9 -3.97 3.58 1.53; Rh(s) -1.42 -0.54 0.08; Rh(s) 1.26 -0.56 0.04; Rh(s) -1.53 2.14 0.10; Rh(s) 1.22 2.14 0.10; Rh(s) -1.50 4.94 0.03; Rh(s) -4.18 2.16 0.11; Rh(s) -4.20 4.93 0.08"}}, "run_times": ["a search for a fragment's poses with the learned potential PET-MAD (88 atoms): 501 s on 16 vCPUs (AMD EPYC).", "a search for a step's saddles with the learned potential PET-MAD (89 atoms): 1,641 s on 16 vCPUs (Intel Xeon).", "rev-vdW-DF2 search for a saddle and its ends in our DFT code, with the learned potential PET-MAD choosing the steps, 2 runs (89 atoms): 1,710 to 3,204 s each on 16 vCPUs (Intel Xeon).", "rev-vdW-DF2 relaxation of a slab in our DFT code (80 atoms): 67 s on 16 vCPUs (Intel Xeon).", "rev-vdW-DF2 single point on a slab in our DFT code, with a search for lower electronic states, 3 runs (80 to 89 atoms): 36 to 553 s each on 16 vCPUs (AMD EPYC, Intel Xeon).", "r²SCAN+rVV10 single point on a slab in our DFT code, with a search for lower electronic states, 2 runs (80 to 89 atoms): 157 to 421 s each on 16 vCPUs (AMD EPYC, Intel Xeon).", "optB88-vdW single point on a slab in our DFT code, with a search for lower electronic states, 2 runs (80 to 89 atoms): 78 to 129 s each on 16 vCPUs (AMD EPYC, Intel Xeon).", "RPBE single point on a slab in our DFT code, with a search for lower electronic states, 2 runs (80 to 89 atoms): 74 to 153 s each on 16 vCPUs (AMD EPYC, Intel Xeon).", "searches for saddles and their ends with a learned potential, and not DFT (89 atoms): 31 s on one shared H100.", "rev-vdW-DF2 force constants of an adsorbate by finite differences in our DFT code, 2 runs (89 atoms): 744 to 1,209 s each on 16 vCPUs (AMD EPYC, Intel Xeon)."]}